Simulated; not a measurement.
{"formula": "Mn2Ru", "space_group": "P6_3/mmc", "property": "relaxed structure and formation energy", "method": {"name": "r²SCAN", "program": "dft", "known_error": "On magnetic metals in our tests, it missed measured formation enthalpies by 0.08 eV per atom and volumes by 2% on average. Its competing phases and elements may have used any of our builds. Put on one zero, their energies agreed within 0.13 meV per atom in nine of ten, but about one magnetic run in fifty ended in another state."}, "notes": ["A learned potential took the relaxation's first steps, and DFT finished it. No distortion of lower symmetry was looked for, except any that an order of spins or orbitals brings, so the crystal may be unstable against one.", "The hull is built from a list of measured and predicted phases of these elements, in the same method. Most of those were relaxed by a learned potential and then loosely by DFT, which in a few left the potential's cell as it was.", "In our tests the cohesive energies of 22 transition metals missed by 0.4 eV per atom on average, and a compound carries its elements' errors in proportion.", "The states at the Fermi level are averaged over about 0.1 eV.", "A label such as Mn1 counts that element's sites, in the structure's order.", "The formation energy is relative to antiferromagnetic δ-Mn (lower in r²SCAN than its usual form) and hcp Ru.", "Our list of phases has no other structure of this formula, so none was compared.", "A non-collinear magnetic order, of which none was calculated, may be lower.", "r²SCAN can give a metal moments that are too large, or that the real one lacks, and can choose the wrong order."], "caution": "Some of these results are doubtful; see the notes after them.", "structure": {"cell": {"a": 4.79, "c": 7.741}, "sites": [["Mn", "2a", 0, 0, 0], ["Mn", "6h", 0.1737, 0.3474, 0.25], ["Ru", "4f", "1/3", "2/3", 0.5706]], "relaxed_in": "r²SCAN", "before_relaxation": {"source": "a calculated one from the Open Quantum Materials Database", "space_group": "P6_3/mmc", "cell": {"a": 4.639, "c": 7.525}, "sites": [["Mn", "2a", 0, 0, 0], ["Mn", "6h", 0.1746, 0.3492, 0.25], ["Ru", "4f", "1/3", "2/3", 0.5685]]}}, "values": {"formation_energy_eV_per_atom": 0.08, "energy_above_hull_meV_per_atom": 222, "cohesive_energy_eV_per_atom": 4.17, "band_gap_eV": 0.0, "states_at_fermi_level_per_eV_per_atom": 0.79, "unenhanced_sommerfeld_coefficient_mJ_per_K2_per_mol_of_atoms": 1.86, "density_g_per_cm3": 9.11, "volume_Å3_per_atom": 12.82, "magnetic_order": "antiferromagnetic", "kind_of_order_is_decided_in_this_method": true, "net_moment_μB_per_formula_unit": 0.0, "dimensions_of_bonding": 3, "is_polar": false, "nearest_neighbours_Å": {"Mn–Mn": 2.29, "Mn–Ru": 2.77}, "neighbours": {"Mn1": "6 Mn at 2.41 Å and 6 Ru at 2.82 Å [icosahedron]", "Mn2": "6 Mn (2 at 2.29, 2 at 2.41 and 2 at 2.50 Å) and 6 Ru (4 at 2.77 and 2 at 2.81 Å) [icosahedron]", "Ru": "12 Mn (6 at 2.77, 3 at 2.81 and 3 at 2.82 Å) and 4 Ru (1 at 2.78 and 3 at 2.97 Å)"}, "lowest_mixture_of_other_formulas": [{"formula": "Mn3Ru", "space_group": "P4/mmm", "share_of_atoms": 0.667, "formation_energy_eV_per_atom": -0.151, "structure_is_from": "our own calculations"}, {"formula": "MnRu", "space_group": "Pm-3m", "share_of_atoms": 0.333, "formation_energy_eV_per_atom": -0.122, "structure_is_by_analogy": true}], "energy_above_that_mixture_meV_per_atom": 222}, "notes_on_the_results": {"notes": ["The relaxed crystal is itself among the listed phases, one from OQMD.", "In its magnetic order, a distortion strains the crystal by up to 0.9% and shifts atoms by up to 0.04 Å, which is averaged out in the structure that is given."]}, "run_times": {"relaxation_and_ground_state": ["The learned potential PET-OMat, first guess at the structure, which DFT may not use (12 atoms): 8 s on 4 vCPUs (AMD EPYC).", "r²SCAN single point, 3 runs (12 atoms, spin-polarised): from 42 s (320 k-points, light settings) to 2.1 min (75 k-points) on 4 vCPUs (AMD EPYC), summing to 3.7 min.", "r²SCAN relaxation, 6 runs (spin-polarised): from 12 s (12 atoms, 320 k-points, 7 steps) to 2.1 min (24 atoms, 144 k-points, 9 steps) on 16 vCPUs (AMD EPYC), summing to 4.5 min.", "r²SCAN single point, 12 runs (12 atoms, light settings): from 11 s (405 k-points) to 47 s (405 k-points, spin-polarised) on 4 vCPUs (AMD EPYC), summing to 5.4 min.", "r²SCAN single point, 27 runs (spin-polarised): from 9 s (12 atoms, 320 k-points, light settings) to 50 s (24 atoms, 250 k-points, light settings) on 16 vCPUs (AMD EPYC), summing to 13 min.", "r²SCAN single point with band energies (24 atoms, 300 k-points, bands at 160 k-points, spin-polarised): 79 s on 16 vCPUs (AMD EPYC).", "Together these used 5.5 vCPU-hours."]}}